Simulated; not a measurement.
{"formula": "TiPtSn", "space_group": "F-43m", "property": "surface energy and band edges", "of": {"face": "(1 0 0)", "terminations": ["Pt, with TiSn at 1.55 Å beneath it as cut", "TiSn, with Pt at 1.55 Å beneath it as cut"]}, "method": {"name": "r²SCAN on a slab, with HSE06 for the band edges that are marked so", "program": "dft", "known_error": "In our tests on ten faces, ionisation energies were on average 0.4 eV off in HSE06 and 0.8 in r²SCAN, and up to 1.1 and 1.7 too low (MgO), and seven faces' affinities 0.3 and 0.4 eV off on average, and up to 0.9 and 1.2; the surface energy is untested."}, "notes": ["The band edges given are the crystal's own.", "The surface stress is rough: in our test on one face of a metal, it went from 0.8 to 1.9 N/m with the mesh and the thickness.", "The cut breaks 10.4 Pt–Sn (2.68 Å), 10.4 Ti–Pt (2.68 Å) and 10.4 Ti–Sn (3.09 Å) bonds per nm², for the two new faces together.", "The slab's two sides differ, so its energy and stress are their means, and any pair of numbers is in the order of the terminations.", "The slab is bare and stoichiometric. A learned potential (PET-OMat) chose its cut and starting positions, from which r²SCAN relaxed it, with its middle held. A reconstruction may have been missed.", "The remaining notes are on the crystal's structure and ground state.", "In an intermetallic compound, boride, carbide or silicide of a transition metal, the gap in r²SCAN can be too wide as well as too narrow.", "With spin–orbit coupling a gap in r²SCAN is usually too narrow, so it needn't be nearer the real one than the gap without."], "caution": "Some of these results are doubtful; see the notes after them.", "values": {"mean_surface_energy_J_per_m2": 2.09, "ionisation_energy_eV": [4.95, 4.54], "electron_affinity_eV": [3.97, 3.56], "ionisation_energy_hse06_eV": [5.03, 4.77], "electron_affinity_hse06_eV": [3.72, 3.46], "work_function_eV": [4.37, 3.96], "mean_tensile_surface_stress_averaged_over_directions_N_per_m": 1.7, "outer_atoms_move_out_from_slab_middle_A": [{"Pt": -0.19}, {"Ti": -0.1, "Sn": 0.14}]}, "structure": {"cell": {"a": 6.188}, "sites": [["Ti", "4a", 0, 0, 0], ["Pt", "4c", 0.25, 0.25, 0.25], ["Sn", "4b", 0.5, 0.5, 0.5]], "relaxed_in": "r²SCAN", "starting_structure": "a measured one from the Crystallography Open Database", "slab": {"atoms": 21, "thickness_A": 21.7, "surface_cell": {"a": 4.38, "b": 4.38, "gamma": 90.0}}}, "ground_state": {"method": "r²SCAN", "program": "dft", "energy_above_hull_meV_per_atom": 0, "magnetic_order": "none"}, "notes_on_the_results": {"notes": ["The slab has next to no gap, because its faces have states of their own or charge passes between them. Moments or a larger reconstruction could open a gap and lower the energy.", "HSE06 was run on a mesh that is coarse for a slab with no gap, so its band edges are less sure.", "The values leave out spin–orbit coupling, which takes the crystal's gap from 0.98 to 0.87 eV, and can move both band edges.", "Another cut of this face gives 1.95 J/m²."]}, "run_times": {"this_property": ["The learned potential PET-OMat, first guess at the structure, which DFT may not use (3 atoms): 8 s on 4 vCPUs (AMD EPYC).", "The learned potential PET-OMat, screening and relaxations of candidate slabs, 3 runs (at most 128 atoms): from 40 s (1 face) to 2.4 min (7 faces) on 16 vCPUs (AMD EPYC), summing to 4.0 min.", "r²SCAN single point, 14 runs: from 4 s (3 atoms, 175 k-points) to 49 s (3 atoms, 3,510 k-points) on 4 vCPUs (AMD EPYC), summing to 4.6 min.", "r²SCAN single point, 7 runs (cell with vacuum): from 26 s (15 atoms, 169 k-points) to 92 s (30 atoms, 117 k-points) on 16 vCPUs (AMD EPYC), summing to 5.7 min.", "r²SCAN relaxation in a fixed cell, 2 runs (16 k-points, cell with vacuum, 5 steps): 11 s (12 atoms) and 18 s (15 atoms) on 4 vCPUs (AMD EPYC).", "r²SCAN relaxation in a fixed cell, 9 runs (cell with vacuum): from 17 s (18 atoms, 36 k-points, 4 steps) to 66 s (30 atoms, 54 k-points, 4 steps) on 16 vCPUs (AMD EPYC), summing to 5.4 min.", "r²SCAN single point with band energies, 4 runs (cell with vacuum): from 20 s (18 atoms, 49 k-points, bands at 16 k-points) to 94 s (42 atoms, 81 k-points, bands at 16 k-points) on 16 vCPUs (AMD EPYC), summing to 4.2 min.", "r²SCAN single point with band energies, 2 runs (3 atoms, bands at 1 k-point): 3 s (6×6×6 k-mesh) and 3 s (5×5×5 k-mesh) on 4 vCPUs (AMD EPYC).", "HSE06 single point with band energies (3 atoms, 6×6×6 k-mesh, bands at 1 k-point): 6 s on 16 vCPUs (AMD EPYC).", "HSE06 single point, 4 runs (cell with vacuum): from 51 s (12 atoms, 16 k-points) to 33 min (30 atoms, 16 k-points) on 16 vCPUs (AMD EPYC), summing to 44 min.", "Together these used 17 vCPU-hours.", "These runs were for 4 cuts of its faces together."]}}